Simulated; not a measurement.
{"formula": "NaBaP3O9", "space_group": "P2_12_12_1", "property": "relaxed structure and ground state", "method": {"name": "rev-vdW-DF2", "program": "VASP 6.6.1", "in_general": "The crystal is relaxed with density functional theory in VASP, a plane-wave PAW code, using rev-vdW-DF2, a nonlocal van der Waals functional, with spin. DFT starts from a learned potential's guess (PET-MAD or PET-OMat) where that lies near the starting structure, and from the starting structure too where the guess goes far. A few collinear magnetic orders are tried wherever a moment survives, and the relaxation keeps the starting symmetry unless such an order lowers it. All this is at 0 K, for perfectly ordered crystals, without zero-point energy, spin–orbit coupling or a Hubbard U. VASP gives the energies, forces and stresses, and our own optimiser moves the atoms and the cell, with the stress corrected for the finite cutoff."}, "structure": {"cell": {"a": 5.759, "b": 11.096, "c": 12.319}, "sites": [["Na", "4a", 0.1035, 0.0237, 0.3645], ["Ba", "4a", 0.0975, 0.3915, 0.417], ["P", "4a", 0.0926, 0.2998, 0.6856], ["P", "4a", 0.1026, 0.6522, 0.6419], ["P", "4a", 0.1154, 0.9136, 0.6285], ["O", "4a", 0.009, 0.0602, 0.9296], ["O", "4a", 0.0235, 1.0034, 0.5482], ["O", "4a", 0.089, 0.1802, 0.7609], ["O", "4a", 0.0848, 0.4046, 0.7769], ["O", "4a", 0.1016, 0.78, 0.5765], ["O", "4a", 0.1219, 0.8035, 0.8848], ["O", "4a", 0.1542, 0.0632, 0.1807], ["O", "4a", 0.166, 0.3709, 0.1934], ["O", "4a", 0.1799, 0.6929, 0.1266]], "relaxed_in": "rev-vdW-DF2", "starting_structure": "a measured one from the Crystallography Open Database", "before_relaxation": {"space_group": "P2_12_12_1", "cell": {"a": 5.785, "b": 11.055, "c": 12.278}, "sites": [["Na", "4a", 0.1016, 0.0236, 0.3643], ["Ba", "4a", 0.0985, 0.392, 0.4193], ["P", "4a", 0.0905, 0.2992, 0.6863], ["P", "4a", 0.1043, 0.6526, 0.6424], ["P", "4a", 0.1152, 0.9134, 0.629], ["O", "4a", 0.0069, 0.0623, 0.9303], ["O", "4a", 0.0216, 0.9992, 0.5478], ["O", "4a", 0.0799, 0.1804, 0.7622], ["O", "4a", 0.085, 0.4043, 0.7769], ["O", "4a", 0.1114, 0.7794, 0.5791], ["O", "4a", 0.1168, 0.8027, 0.8846], ["O", "4a", 0.1548, 0.0595, 0.1807], ["O", "4a", 0.1622, 0.3703, 0.1937], ["O", "4a", 0.18, 0.6929, 0.1306]]}}, "values": {"volume_Å3_per_atom": 14.06, "density_g_per_cm3": 3.35, "formation_energy_eV_per_atom": -2.517, "band_gap_eV": 5.43, "least_direct_gap_eV": 5.43, "magnetic_order": "none"}, "measured": ["Measured at an unlisted temperature: a = 5.785 Å, b = 11.055 Å and c = 12.278 Å (Martin and Mitschler, Acta Crystallographica B 28, 2348, 1972; COD 2107409). The relaxed volume is 0.2% larger. In the measured cell, the relaxed fractional coordinates put every atom within 0.07 Å of its measured place."], "notes_on_the_results": {"notes": ["Relaxed NaBaP₃O₉: space group P2_12_12_1, 56 atoms in the primitive cell, 14.06 Å³ per atom, 3.35 g/cm³", "Neighbours: Na has 6 O at 2.32 to 2.55 Å [NaO₆ octahedron, angles 72 to 114°; 1 more O at 3.14 Å]. Ba has 8 O at 2.68 to 3.03 Å [1 more O at 3.38 Å]. P1, P2 and P3 have 4 O at 1.49 to 1.66 Å. O1, O2, O7 and O8 have 1 P at 1.49 to 1.50 Å, 1 Na at 2.32 to 2.55 Å and 1 Ba at 2.68 to 2.79 Å. O3, O4 and O5 have 2 P at 1.62 to 1.66 Å (124 to 127° apart). O6 and O9 have 1 P at 1.50 to 1.51 Å, 1 Na at 2.49 to 2.50 Å and 2 Ba at 2.73 to 3.03 Å. The shortest Na–Ba distance is 3.94 Å.", "Formation energy: −2.517 eV per atom, from bcc Na (space group Im-3m), bcc Ba (space group Im-3m), black P (space group Cmce; measured enthalpies usually start from red P or else from white P, which lies higher) and O₂ molecules.", "Magnetism: no moments survive from a start with parallel spins.", "Band gap (rev-vdW-DF2): 5.43 eV, direct, at Γ."]}, "run_times": {"this_calculation": ["The learned potential PET-MAD, first guess at the structure, which DFT may not use (56 atoms): 19 s on 4 vCPUs (AMD EPYC).", "VASP, rev-vdW-DF2 single point, 2 runs (56 atoms): 5.9 min (8 k-points, spin-polarised, light settings) and 7.1 min (36 k-points) on 32 vCPUs (Intel Xeon).", "The learned potential PET-OMat, finite-difference Hessian to precondition DFT's relaxation (56 atoms): 19 s on 4 vCPUs (AMD EPYC).", "VASP, rev-vdW-DF2 relaxation (56 atoms, 8 k-points, 3 steps): 11 min on 32 vCPUs (AMD EPYC).", "VASP, rev-vdW-DF2 single point with band energies (56 atoms, 12 k-points, bands at 76 k-points): 22 min on 32 vCPUs (Intel Xeon).", "Together these used 25 vCPU-hours."]}}